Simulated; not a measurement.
{"formula": "MgAl2SiN4", "space_group": "I-42m", "property": "infrared spectrum", "method": {"name": "r²SCAN, from the harmonic vibrations at Γ and the Born charges", "program": "dft", "known_error": "In our tests of r²SCAN on 200 measured infrared and Raman lines of 41 crystals, half of the frequencies were within 1.6% and nine in ten within 7%, soft ones worst, but no intensity was compared with a measurement."}, "notes": ["By symmetry, the optical modes are 2A1 + 2B1, seen in Raman spectra alone; 4B2 + 6E, seen in both Raman and infrared spectra; and A2, seen in neither.", "Only a few kinds of bond are examined in naming a mode's motion, so it may also stretch others.", "The lines are at their harmonic, transverse frequencies. Stability away from Γ wasn't calculated. Intensities are areas, averaged over directions and for a mole of the formula as it's written. A relative one has the largest as 100, and is null where symmetry forbids the line. Brackets give the direction of the field that is absorbed. Only the main shares of the kinetic energy are given.", "The remaining notes are on the crystal's structure and ground state.", "The gap in r²SCAN is typically 20 to 30% too narrow, by our tests."], "structure": {"cell": {"a": 4.466, "c": 8.417}, "sites": [["Mg", "2a", 0, 0, 0], ["Al", "4d", 0, 0.5, 0.25], ["Si", "2b", 0, 0, 0.5], ["N", "8i", 0.2211, 0.2211, 0.3737]], "relaxed_in": "r²SCAN", "starting_structure": "a calculated one from the Alexandria database"}, "values": {"infrared_active_lines": 10, "strongest_line_cm-1": 679, "its_intensity_km_per_mol": 3080, "total_intensity_km_per_mol": 8330, "highest_polar_longitudinal_frequency_cm-1": 964, "lines": [{"frequency_cm-1": 338, "symmetry": "E (⊥ c)", "relative_intensity": 0, "raman_active": true, "kinetic_energy": "Mg 49%, Al 28%, N 21%"}, {"frequency_cm-1": 345, "symmetry": "B2 (∥ c)", "relative_intensity": 2, "raman_active": true, "kinetic_energy": "Mg 76%, Si 15%"}, {"frequency_cm-1": 379, "symmetry": "B1", "relative_intensity": null, "raman_active": true, "kinetic_energy": "Al 93%"}, {"frequency_cm-1": 437, "symmetry": "E (⊥ c)", "relative_intensity": 1, "raman_active": true, "kinetic_energy": "Al 59%, Si 25%"}, {"frequency_cm-1": 489, "symmetry": "E (⊥ c)", "relative_intensity": 20, "raman_active": true, "kinetic_energy": "Al 36%, Mg 26%, Si 19%"}, {"frequency_cm-1": 584, "symmetry": "E (⊥ c)", "relative_intensity": 0, "raman_active": true, "kinetic_energy": "N 67%, Al 23%"}, {"frequency_cm-1": 585, "symmetry": "B2 (∥ c)", "relative_intensity": 18, "raman_active": true, "kinetic_energy": "Al 64%, Si 18%, N 15%"}, {"frequency_cm-1": 614, "symmetry": "A1", "relative_intensity": null, "raman_active": true, "kinetic_energy": "N 100%"}, {"frequency_cm-1": 615, "symmetry": "B2 (∥ c)", "relative_intensity": 41, "raman_active": true, "kinetic_energy": "N 65%, Si 28%"}, {"frequency_cm-1": 646, "symmetry": "A2", "relative_intensity": null, "raman_active": false, "kinetic_energy": "N 100%"}, {"frequency_cm-1": 679, "symmetry": "E (⊥ c)", "relative_intensity": 100, "raman_active": true, "kinetic_energy": "N 71%, Al 20%"}, {"frequency_cm-1": 707, "symmetry": "B1", "relative_intensity": null, "raman_active": true, "kinetic_energy": "N 93%"}, {"frequency_cm-1": 791, "symmetry": "E (⊥ c)", "relative_intensity": 54, "raman_active": true, "kinetic_energy": "N 75%, Si 25%", "motion": "stretches Si–N"}, {"frequency_cm-1": 811, "symmetry": "A1", "relative_intensity": null, "raman_active": true, "kinetic_energy": "N 100%", "motion": "stretches Si–N"}, {"frequency_cm-1": 812, "symmetry": "B2 (∥ c)", "relative_intensity": 34, "raman_active": true, "kinetic_energy": "N 78%, Si 22%", "motion": "stretches Si–N"}]}, "ground_state": {"method": "r²SCAN", "program": "dft", "energy_above_hull_meV_per_atom": 43, "magnetic_order": "none"}, "notes_on_the_results": {"notes": ["The Born charges, as means over directions and each element's atoms, are 1.93 for Mg, 2.59 for Al, 3.01 for Si and −2.53 for N. A line's dipole needn't follow from the mean Born charges, since their principal values run from −3.01 to −2.07 for N."]}, "run_times": {"this_property": ["r²SCAN DFPT Γ-point phonons, permittivity and Born charges with their ground state (8 atoms, 5×5×5 k-mesh, further k-points of its own for the field's response): 16 s on 4 vCPUs (Intel Xeon 6975P-C)."]}}